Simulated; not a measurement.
{"formula": "Sr2GdRuO6", "space_group": "P2_1/c", "property": "surface energy and band edges", "of": {"face": "(0 0 1)", "terminations": ["O, with 2 Sr at 0.15 Å beneath it as cut", "2 O, with GdRu at 0.34 Å beneath it as cut"]}, "method": {"name": "r²SCAN on a slab, with HSE06 for the band edges that are marked so", "program": "dft", "known_error": "Magnets with a gap are untested, and on ten faces of other crystals ionisation energies were on average 0.8 eV too low in r²SCAN and 0.4 eV off in HSE06, and up to 1.7 and 1.1 too low."}, "notes": ["The slab was started in the crystal's magnetic order, and no other was tried at the face.", "The band edges are the crystal's own, and leave out the face's states in the gap, which either side may hold.", "The moments are sizes, for each element's outermost atoms, however deep those lie. Each is within a sphere whose radius is about 0.4 of its atom's shortest bond, so a change in that bond at the face changes the value by that alone.", "The cut breaks 17.7 Sr–O (2.55 to 2.92 Å), 2.9 Gd–O (2.25 Å) and 2.9 Ru–O (1.96 Å) bonds per nm², for the two new faces together.", "The slab's two sides differ, so its energy and stress are their means, and any pair of numbers is in the order of the terminations.", "The slab's atoms weren't shaken in DFT, so any distortion that orders the orbitals at the face may have been missed. In our tests with a U on six faces whose ions have a choice of orbitals, shaking lowered two surface energies, by 12 and 23%.", "The slab is bare and stoichiometric. A learned potential (PET-OMat, with Tb for Gd) chose its cut and starting positions, from which r²SCAN relaxed it, with its middle held. A reconstruction may have been missed.", "The remaining notes are on the crystal's structure and ground state.", "r²SCAN can choose the wrong magnetic order, or give one to a crystal that really has none."], "caution": "The crystal's structure or ground state is in some doubt; see the notes after the results.", "structure": {"cell": {"a": 5.792, "b": 5.852, "c": 10.013, "beta": 124.9}, "sites": [["Sr", "4e", 0.2596, 0.0374, 0.7507], ["Gd", "2a", 0, 0, 0], ["Ru", "2d", 0.5, 0, 0.5], ["O", "4e", 0.1922, 0.0203, 0.2689], ["O", "4e", 0.2713, 0.6959, 0.0397], ["O", "4e", 0.3498, 0.23, 0.0422]], "relaxed_in": "r²SCAN", "starting_structure": "a calculated one from the Materials Project", "slab": {"atoms": 120, "thickness_A": 24.6, "surface_cell": {"a": 8.23, "b": 8.24, "gamma": 90.6}}}, "values": {"mean_surface_energy_J_per_m2": 1.14, "ionisation_energy_eV": [3.62, 4.76], "electron_affinity_eV": [2.54, 3.69], "ionisation_energy_hse06_eV": [4.61, 5.67], "electron_affinity_hse06_eV": [2.25, 3.31], "filled_surface_states_above_valence_top_eV": 0.46, "mean_tensile_surface_stress_averaged_over_directions_N_per_m": 0.7, "outer_atoms_move_out_from_slab_middle_A": [{"O": -0.03}, {"O": -0.2}], "moment_within_spheres_of_topmost_atoms_μB": [{"Gd": 6.8, "Ru": 1.58}, {"Gd": 6.81, "Ru": 1.37}], "their_moment_within_spheres_in_the_crystal_μB": [{"Gd": 6.82, "Ru": 1.6}, {"Gd": 6.82, "Ru": 1.6}]}, "ground_state": {"method": "r²SCAN", "program": "dft", "energy_above_hull_meV_per_atom": 0, "magnetic_order": "antiferromagnetic"}, "notes_on_the_results": {"notes": ["The remaining notes are on the crystal's structure and ground state.", "In rougher runs, whose k-points may differ, another magnetic order lies only 1.9 meV per Gd or Ru atom above the one that is given, and has a gap in r²SCAN that is about 0.4 eV wider.", "Without a U, the gap in r²SCAN of a compound with moments on an open d shell can be several times too narrow.", "The ground state leaves out spin–orbit coupling, which is strong on Ru, and can change or remove the moments, and with them the order and any gap."]}, "run_times": {"this_property": ["The learned potential PET-OMat, first guess at the structure, which DFT may not use (40 atoms): 14 s on 4 vCPUs (AMD EPYC).", "The learned potential PET-OMat, screening and relaxations of candidate slabs, 4 runs: from 2.8 min (at most 96 atoms, 1 face) to 13 min (at most 200 atoms, 8 faces) on 16 vCPUs (AMD EPYC), summing to 24 min.", "r²SCAN single point, 9 runs (spin-polarised): from 19 s (40 atoms, 3×3×3 k-mesh) to 8.0 min (120 atoms, 16 k-points, cell with vacuum) on 16 vCPUs (AMD EPYC), summing to 26 min.", "r²SCAN relaxation in a fixed cell, 3 runs (80 atoms, 4 k-points, spin-polarised, cell with vacuum): from 1.7 min (6 steps) to 3.2 min (7 steps) on 16 vCPUs, summing to 7.8 min.", "r²SCAN single point (80 atoms, 16 k-points, spin-polarised, cell with vacuum): 9 s on one H100 GPU.", "r²SCAN single point, 3 runs (spin-polarised): from 19 s (40 atoms, 30 k-points) to 76 s (80 atoms, 6 k-points, cell with vacuum) on 16 vCPUs (AMD EPYC), summing to 2.4 min.", "r²SCAN single point, 2 runs (spin-polarised): 35 s (40 atoms, 30 k-points) and 3.6 min (80 atoms, 6 k-points, cell with vacuum) on 4 vCPUs.", "r²SCAN relaxation in a fixed cell, 3 runs (120 atoms, spin-polarised, cell with vacuum): from 4.0 min (4 k-points, 5 steps) to 6.7 min (9 k-points, 6 steps) on 16 vCPUs (AMD EPYC), summing to 15 min.", "r²SCAN single point with band energies, 4 runs (spin-polarised): from 20 s (40 atoms, 16 k-points, bands at 1 k-point) to 12 min (120 atoms, 12 k-points, bands at 17 k-points, cell with vacuum) on 16 vCPUs (AMD EPYC), summing to 29 min.", "HSE06 single point with band energies (40 atoms, 16 k-points, bands at 1 k-point, spin-polarised): 51 s on 32 vCPUs (AMD EPYC).", "HSE06 single point, 3 runs (80 atoms, 4 k-points, spin-polarised, cell with vacuum): 4.8 to 6.6 min each on 16 vCPUs (AMD EPYC), summing to 17 min.", "Together these used 33 vCPU-hours and 9 s of an H100.", "These runs were for 3 cuts of its faces together."]}}